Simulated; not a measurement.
{"formula": "Ce4Si2O7S3", "space_group": "I4_1/amd", "property": "a calculation that gave no result", "of": {"calculation": "a calculation under pressure"}, "method": {"name": "a calculation under pressure, for the crystal as relaxed in r²SCAN", "program": "The DFT code for the ground state"}, "notes": ["The remaining notes are on the crystal's structure and ground state.", "r²SCAN leaves the 4f electron of trivalent Ce at the Fermi level, which can make an insulator a metal. A partly filled 4f shell has several states in r²SCAN, and a calculation can end in one that is up to 0.1 eV per atom above the lowest.", "Beside the open 4f shell of trivalent Ce, Eu or Yb, the gap in r²SCAN usually opens at the 4f levels, and was 4 to 8 times too narrow in our tests on five oxides.", "r²SCAN can choose the wrong magnetic order, or give one to a crystal that really has none."], "caution": "The crystal's structure or ground state is in some doubt; see the notes after the results.", "structure": {"origin_choice": 2, "cell": {"a": 12.065, "c": 14.293}, "sites": [["Ce", "16g", 0.171, 0.421, 0.875], ["Ce", "16h", 0, 0.0127, 0.3419], ["Si", "16h", 0, 0.1266, 0.0971], ["O", "8e", 0, 0.25, 0.1446], ["O", "16h", 0, 0.025, 0.1738], ["O", "32i", 0.1173, 0.1104, 0.043], ["S", "4a", 0, 0.75, 0.125], ["S", "4b", 0, 0.25, 0.375], ["S", "16f", 0.3508, 0, 0]], "relaxed_in": "r²SCAN", "starting_structure": "a measured one from the Crystallography Open Database"}, "ground_state": {"method": "r²SCAN", "program": "dft", "energy_above_hull_meV_per_atom": 0, "magnetic_order": "antiferromagnetic", "kind_of_order_is_decided_in_this_method": false}, "notes_on_the_results": {"notes": ["A strained cell's calculation didn't finish.", "The remaining notes are on the crystal's structure and ground state.", "The magnetic order is undecided, since the lowest states are too close to rank with confidence.", "The gap depends on the order: in r²SCAN and on the same k-points, another state, with a net moment of 2.0 μB per formula unit, has a gap that is 0.07 eV narrower.", "The magnetic order is in doubt, since the runs that ranked the orders may have filled the orbitals differently.", "In its magnetic order, a distortion shifts atoms by up to 0.06 Å, which is averaged out in the structure that is given."]}, "run_times": {"this_calculation": ["r²SCAN relaxation in a fixed cell, with its SCF unconverged, 3 runs (64 atoms, 45 k-points, spin-polarised): 25 to 30 min each on 16 vCPUs, summing to 84 min.", "r²SCAN relaxation in a fixed cell (64 atoms, 45 k-points, spin-polarised, 20 steps): 3.4 h on 32 vCPUs (AMD EPYC).", "r²SCAN relaxation in a fixed cell, out of memory (64 atoms, 45 k-points, spin-polarised): 2 s on 32 vCPUs (Intel Xeon).", "Together these used 131 vCPU-hours."]}}